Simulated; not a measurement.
{"formula": "Y4CuGa12", "space_group": "Im-3m", "property": "electric field gradients and quadrupole couplings", "method": {"name": "r²SCAN", "program": "dft", "known_error": "In our tests on 74 crystals, 83 quadrupole couplings of various elements lay typically 10% from the measured ones, and within 25% four times in five, though small ones can be far off."}, "notes": ["The gradients are for atoms at rest. Vzz is the tensor's principal value of largest size. A coupling is the size of eQVzz/h, for the isotope's tabulated quadrupole moment Q (Stone, IAEA, INDC(NDS)-0833, 2021). A site's number counts its element's sites in the structure's order."], "caution": "Some of these results are doubtful; see the notes after them.", "values": {"sites": {"Y": {"Vzz_1e21_V_per_m2": 4.41, "asymmetry": 0.0}, "Cu": {"Vzz_1e21_V_per_m2": 0.0}, "Ga1": {"Vzz_1e21_V_per_m2": 5.9, "asymmetry": 0.0, "Vzz_axis": "along ⟨100⟩", "isotope": "69Ga", "quadrupole_coupling_size_MHz": 24.4, "highest_NQR_line_MHz": 12.2}, "Ga2": {"Vzz_1e21_V_per_m2": 3.02, "asymmetry": 0.0, "Vzz_axis": "along ⟨100⟩ (towards a neighbouring Cu)", "isotope": "69Ga", "quadrupole_coupling_size_MHz": 12.5, "highest_NQR_line_MHz": 6.24}}}, "structure": {"cell": {"a": 8.574}, "sites": [["Y", "8c", 0.25, 0.25, 0.25], ["Cu", "2a", 0, 0, 0], ["Ga", "12d", 0.25, 0, 0.5], ["Ga", "12e", 0.2965, 0, 0]], "relaxed_in": "r²SCAN", "starting_structure": "a calculated one from the Alexandria database"}, "ground_state": {"method": "r²SCAN", "program": "dft", "energy_above_hull_meV_per_atom": 35, "magnetic_order": "none"}, "notes_on_the_results": {"notes": ["By Löwdin's projections, Ga1's p orbital along the axis of Vzz holds 0.59 electrons, and the two across it 0.74 each on average; Ga2's p orbital along the axis of Vzz holds 0.70 electrons, and the two across it 0.74 each on average. These counts move charge from anions to cations, so they compare only between sites with like neighbours, and to about 0.03 electron. In our tests an imbalance of under 0.2 electron followed the gradient poorly.", "At Y, a coarser mesh of k-points may change the gradient by up to a quarter, or by 0.04 × 10²¹ V/m² where it is small."]}, "run_times": {"this_property": ["r²SCAN single point with electric field gradients (17 atoms, 9×9×9 k-mesh): 11 s on 16 vCPUs (AMD EPYC).", "r²SCAN single point with electric field gradients (17 atoms, 7×7×7 k-mesh): 22 s on 4 vCPUs (AMD EPYC).", "r²SCAN single point (17 atoms, 7×7×7 k-mesh): 29 s on 4 vCPUs (AMD EPYC).", "Together these used 6.3 vCPU-minutes."]}}